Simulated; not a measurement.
{"formula": "MgHgS2", "space_group": "Pmc2_1", "property": "lattice thermal conductivity", "of": {"temperature_K": 600}, "method": {"name": "the phonons' Boltzmann equation with three-phonon, four-phonon and isotope scattering, and wave-like tunnelling between branches, on forces from r²SCAN", "program": "The DFT code, phono3py 4.13 and FourPhonon 1.3, with our own scripts for the force constants", "known_error": "In our tests near 300 K, some in PBEsol, crystals that were too anharmonic for this method or had imaginary modes came out at 0.3 to 4 times the measured value."}, "notes": ["Mg and Hg are ordered here on sites with like surroundings, over which a real sample may mix them at random. The conductivity is the ordered model's. Scattering by disorder is left out, so the disordered alloy's may be several times lower, above all where it mixes unlike masses.", "Wavevectors q are in the reciprocal axes of the conventional cell.", "The values leave out spin–orbit coupling.", "The remaining notes are on the crystal's structure and ground state.", "The gap in r²SCAN is typically 20 to 30% too narrow, by our tests."], "caution": "Some of these results are doubtful; see the notes after them.", "structure": {"cell": {"a": 4.113, "b": 7.057, "c": 6.689}, "sites": [["Mg", "2a", 0, 0.1691, 0], ["Hg", "2b", 0.5, 0.3271, 0.4958], ["S", "2a", 0, 0.1538, 0.6341], ["S", "2b", 0.5, 0.3259, 0.1121]], "relaxed_in": "r²SCAN", "starting_structure": "a calculated one from the Alexandria database"}, "values": {"conductivity_W_per_m_K": null}, "ground_state": {"method": "r²SCAN", "program": "dft", "energy_above_hull_meV_per_atom": 35, "magnetic_order": "none"}, "notes_on_the_results": {"notes": ["The conductivity isn't settled, since in displacements as large as thermal motion's at 600 K the cubic forces are 36.2% of the harmonic ones, and we trust force constants of the lattice at rest only up to 30%. The fitted force constants give no imaginary phonon.", "Its phonons' widths are on average 8.9% of their frequencies, where we trust this perturbation theory only up to 8%. Without four-phonon scattering, whose calculated rates are unsure once they are so high, the mean width would be 5.5%. The solution itself came to 0.83 W/(m K), as a mean over directions. That and the figures below may be far off, and count as no values. In our tests, crystals that were too anharmonic mostly came out at 0.4 to 0.9 times their measured conductivities, but CuI at 4 times. The force constants were fitted to the forces in 178 randomly displaced supercells, with Born charges found by perturbation theory with r²SCAN.", "By direction, the solution came to 1.32 W/(m K) along a, 0.50 along b and 0.66 along c.", "The heat capacity is 1.67 MJ/(m³ K). In displacements as large as classical thermal motion's, the cubic forces are 36% of the harmonic ones. The strongest bonds set that figure, which says little of a loosely held atom. Over all the modes, most of which carry little heat, the phonons' widths are on average 8.9% of their frequencies, and would be 5.5% without four-phonon scattering. Four-phonon collisions make 38% of the scattering of those that carry the heat.", "Half of the heat is carried by phonons below 82 cm⁻¹, and nine tenths below 179, in a spectrum that reaches 387 and whose widest gap runs from 287 to 308. Half is carried by free paths of over 3.3 nm, in modes that hold 2.5% of the heat capacity. Half is carried by phonons that are faster than 1.8 km/s, and half by those that live longer than 1.5 ps. These medians follow whichever modes still carry the heat, so more scattering can raise them. Those figures are of the mean over directions. In the worst one, half of the heat is carried by modes that hold 0.22% of the heat capacity, and the carriers' velocities have a median component that way of 1.1 km/s, and their lifetimes a median of 5.4 ps. In the best, those are 2.2%, 2.1 km/s and 1.2 ps.", "By frequency, in steps of 50 cm⁻¹ from zero, the shares of the heat are 45, 17, 21, 9, 1, 2 and 4%, with 2% above 350. By branch, counted from the lowest at each wavevector, the first 6 carry 15, 15, 6, 5, 5 and 2%, and the other 18 together 52%.", "These are the 8 modes with the largest shares of the heat on this mesh of 1,377 wavevectors, each with its number of equivalent wavevectors, its frequency, speed and lifetime, and their joint share: branch 1 at q = (0, 0, 1/9), ×2, 9 cm⁻¹, 1.5 km/s, 110 ps, 2.4%; branch 2 at q = (1/17, 0, 0), ×2, 9 cm⁻¹, 1.8 km/s, 81 ps, 2.1%; branch 1 at q = (1/17, 0, 1/9), ×4, 12 cm⁻¹, 1.7 km/s, 38 ps, 1.7%; branch 2 at q = (0, 1/9, 1/9), ×4, 15 cm⁻¹, 2.2 km/s, 22 ps, 1.7%; branch 2 at q = (0, 1/9, 0), ×2, 10 cm⁻¹, 1.8 km/s, 54 ps, 1.7%; branch 1 at q = (1/17, 0, 0), ×2, 9 cm⁻¹, 1.8 km/s, 64 ps, 1.6%; branch 3 at q = (1/17, 0, 0), ×2, 18 cm⁻¹, 3.5 km/s, 16 ps, 1.6%; branch 1 at q = (0, 1/9, 0), ×2, 9 cm⁻¹, 1.6 km/s, 66 ps, 1.5%. The modes nearest Γ also stand for the longer waves that the mesh misses, so their shares, and those of the lowest frequencies, depend on the mesh. The four-phonon rates are sampled at random, so the lifetime and share of a mode that is scattered mostly that way can be far off.", "It would be 71% higher without four-phonon scattering, 1% higher with one isotope of each element, and 1% lower by relaxation times, which treat every collision as resisting the flow. Tunnelling between modes gives 22% of it, or 0.19 W/(m K), which is left out of the shares of the heat above. Our own correction for the longest sound waves, which phono3py's mesh samples poorly, gives 7% of the conductivity. In grains of 100 nm, whose walls scatter every phonon, it is 0.74 W/(m K), or 89% as much. That includes 0.19 W/(m K) of tunnelling, which was calculated again with the walls' scattering added to the modes' widths. Of the heat in those grains, tunnelling aside, half is carried below 96 cm⁻¹ and nine tenths below 197, and the lowest three branches carry 27%. With tunnelling, the conductivity within such a grain is 1.21 W/(m K) along a, 0.44 along b and 0.57 along c. Tunnelling isn't calculated again for the mean values without four-phonon scattering and with one isotope of each element, but is held at 0.19 W/(m K).", "By the fitted force constants, the lowest optical mode at Γ is 24 cm⁻¹, moving the atoms mostly along a, with 93% of its kinetic energy on Hg; and the lowest mode of the waves that double the cell, at q = (0, 1/2, 0), is 23 cm⁻¹, moving the atoms mostly along a, with 89% of its kinetic energy on Hg. Under 40 cm⁻¹ the fit can be off by tens of cm⁻¹, and can hide a weak instability. A mode can be low because its atoms are heavy, so these shares needn't show which atom is held most loosely.", "At 600 K its phonons are strongly damped. Heat then also shifts their frequencies, which is left out, and can change the value by a third or more.", "A separate calculation of its harmonic spectrum, by frozen waves, found no imaginary mode at its own wavevectors."]}, "run_times": {"this_property": ["Drawing of randomly displaced supercells: 2 s on 4 vCPUs (Intel Xeon).", "r²SCAN single point, 114 runs: from 8 s (32 atoms, 12 k-points) to 26 s (40 atoms, 3×3×3 k-mesh) on 16 vCPUs, summing to 20 min.", "r²SCAN single point, 68 runs: from 12 s (24 atoms, 12 k-points) to 27 s (40 atoms, 6 k-points) on 4 vCPUs (AMD EPYC), summing to 20 min.", "r²SCAN DFPT permittivity and Born charges with their ground state (8 atoms, 90 k-points, further k-points of its own for the field's response): 30 s on 16 vCPUs (AMD EPYC).", "phono3py and FourPhonon, phonon Boltzmann transport with three-phonon scattering and randomly sampled four-phonon processes, after a fit of force constants to given forces (8 atoms, 1,377 three-phonon q-points): 3.3 min on 16 vCPUs (Intel Xeon).", "Together these used 7.8 vCPU-hours."]}}